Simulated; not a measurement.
{"formula": "Ca2Cu4AuGe3", "space_group": "P-4m2", "property": "Mössbauer parameters", "of": {"nucleus": "197Au"}, "method": {"name": "r²SCAN", "program": "dft", "known_error": "Those of linear gold(I) were 11 to 38% too small, and those of square-planar gold(III) up to 1.9 mm/s off, most of all where the measured one is near zero."}, "notes": ["Spin–orbit coupling is left out, which can move the gradients at and beside Au. In our tests it moved some heavy elements' by next to nothing, and Bi's in Bi₂Se₃ by over half.", "The line was fitted to shifts from −1.47 to +2.45 mm/s, so one outside that range may be further off."], "structure": {"cell": {"a": 4.159, "c": 10.167}, "sites": [["Ca", "2g", 0, 0.5, 0.2432], ["Cu", "1a", 0, 0, 0], ["Cu", "1b", 0.5, 0.5, 0], ["Cu", "2g", 0, 0.5, 0.6411], ["Au", "1c", 0.5, 0.5, 0.5], ["Ge", "1d", 0, 0, 0.5], ["Ge", "2g", 0, 0.5, 0.8726]], "relaxed_in": "r²SCAN", "starting_structure": "a calculated one from the Alexandria database"}, "values": {"sites": {"Au": {"isomer_shift_mm_per_s": null, "quadrupole_splitting_mm_per_s": 1.61, "Vzz_1e21_V_per_m2": 15.2, "asymmetry": 0, "Vzz_axis": "along c"}}}, "ground_state": {"method": "r²SCAN", "program": "dft", "energy_above_hull_meV_per_atom": 78, "magnetic_order": "none"}, "notes_on_the_results": {"notes": ["The parameters are for atoms at rest. Velocities are for the γ ray of 77.3 keV. The splitting has the sign of eQVzz, for the ground level's tabulated quadrupole moment Q of +547 mb (Stone, IAEA, INDC(NDS)-0833, 2021).", "At Au the isomer shift comes out as +3.59 mm/s.", "By Löwdin's projections in the DFT code, Au's d orbitals hold 9.69 electrons, and dxy + dx²−y² − (dxz + dyz)/2 − dz² is −0.02, with z along the axis of Vzz. These counts move charge from anions to cations, so they compare only between sites with like neighbours, and to about 0.03 electron. A positive imbalance makes Vzz more positive, but uneven p orbitals, which aren't counted, often outweigh it.", "The isomer shift is against a source in Pt, from the density at the nucleus by a straight line that is fitted to the measured shifts of 12 sites. It misses those by nearly a fifth of their range, so the shift isn't given as a value."]}, "run_times": {"this_property": ["r²SCAN single point with electric field gradients (10 atoms, 2,250 k-points): 96 s on 4 vCPUs (Intel Xeon).", "r²SCAN single point with electric field gradients on a coarser k-mesh as a check (10 atoms, 1,024 k-points): 91 s on 4 vCPUs (Intel Xeon).", "r²SCAN single point (10 atoms, 486 k-points): 92 s on 4 vCPUs (Intel Xeon).", "Together these used 19 vCPU-minutes."]}}